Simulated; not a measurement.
{"formula": "CrOCl", "space_group": "Pmmn", "property": "one free layer's structure and bands, and the energy to peel it off the crystal", "method": {"name": "r²SCAN+U+rVV10 (U = 1 eV on Cr), with HSE06 for the gap that is marked so", "program": "dft", "known_error": "Layers with moments or a Hubbard U are all but untested against measurement, and in our tests of r²SCAN+rVV10 on others its exfoliation energies lay within the wide scatter of measurements for three crystals and 35% under the one measurement for a fourth, the gaps of 11 monolayers were on average a fifth narrower than tunnelling spectra give on a substrate (which itself narrows them), and the ionisation energies of three dichalcogenides were within 0.15 eV of the usual values on a substrate, so that with the narrow gaps their affinities came out 0.4 to 0.6 eV too large, while wide-gap BN's ionisation energy was 1.5 eV too small. Those tests were all without HSE06."}, "notes": ["X lies along the layer's a, and Y along its b.", "The layer's gap and levels depend on the Hubbard U, and on the program: in our tests on three such layers, two programs' gaps differed by 0.03 to 0.5 eV.", "The layer's values leave out spin–orbit coupling.", "The free layer keeps the order of spins that it has within the crystal, and no other was tried.", "The shortest contact between the crystal's layers is Cl–Cl.", "The layer was relaxed with about 14 Å of vacuum between its images, keeping its symmetry, and wasn't tested for distortions or unstable vibrations. Its cell is converged to about 0.3% by its stress, with any steps made between relaxations in fixed cells.", "The space group and the ground state are the bulk crystal's, as are the sizes of the errors in the later notes, though their warnings about the method hold for the layer too.", "The remaining notes are on the crystal's structure and ground state.", "In our tests on oxides, the gap in r²SCAN with a U missed measured ones by 0.5 eV on average, and was about as often too wide as too narrow.", "r²SCAN+U+rVV10 can choose the wrong magnetic order, or give one to a crystal that really has none."], "caution": "Some of these results are doubtful; see the notes after them.", "structure": {"free_layer": {"layer_group_in_its_standard_setting": "pmmn", "cell": {"a": 3.19, "b": 3.858, "gamma": 90.0}, "columns": ["element", "x", "y", "height_Å", "moment_within_its_sphere_μB"], "atoms": [["Cr", 0.75, 0.75, -0.841, 2.46], ["Cr", 0.25, 0.25, 0.841, 2.46], ["O", 0.75, 0.25, -0.414, 0.0], ["O", 0.25, 0.75, 0.414, 0.0], ["Cl", 0.25, 0.75, -2.536, 0.0], ["Cl", 0.75, 0.25, 2.536, 0.0]], "relaxed_in": "r²SCAN+U+rVV10 (U = 1 eV on Cr)"}, "bulk_crystal": {"origin_choice": 2, "cell": {"a": 3.19, "b": 3.858, "c": 7.706}, "sites": [["Cr", "2a", 0.25, 0.25, 0.1091], ["O", "2b", 0.25, 0.75, 0.0538], ["Cl", "2b", 0.25, 0.75, 0.6713]], "relaxed_in": "r²SCAN+U+rVV10 (U = 1 eV on Cr)", "starting_structure": "a calculated one from the Materials Project"}}, "values": {"exfoliation_energy_meV_per_Å2": 15.2, "exfoliation_energy_meV_per_atom": 31, "layer_band_gap_eV": 1.98, "layer_gap_is_direct": false, "layer_least_direct_gap_within_one_spin_eV": 2.14, "layer_valence_top_at": "Γ", "layer_conduction_bottom_at": "a point 0.6 of the way from Γ to X", "layer_band_gap_hse06_eV": 3.42, "layer_ionisation_energy_eV": 6.83, "layer_electron_affinity_eV": 4.85, "layer_magnetic_order": "ferromagnetic", "layer_net_moment_μB_per_formula_unit": 3.0, "layer_thickness_between_outermost_nuclei_Å": 5.07, "layer_strain_when_freed_percent": 0.0, "layer_spacing_in_the_crystal_Å": 7.71, "shortest_contact_between_layers_Å": 3.64}, "ground_state": {"method": "r²SCAN+U+rVV10", "program": "dft", "energy_above_hull_meV_per_atom": 24, "magnetic_order": "ferromagnetic", "kind_of_order_is_decided_in_this_method": false}, "notes_on_the_results": {"notes": ["Where the edges lie is less sure than the gap, since other valleys may come close.", "In HSE06, by the DFT code, at the same positions and without spin–orbit coupling, the layer's gap is 3.42 eV. The crystal's gap in HSE06 is 3.29 eV.", "The remaining notes are on the crystal's structure and ground state.", "The magnetic order is undecided, since the lowest states are too close to rank with confidence.", "The gap depends on the order: in r²SCAN+U+rVV10 and on the same k-points, another state, with opposed spins and no net moment, has a gap that is 0.10 eV wider."]}, "run_times": {"this_property": ["r²SCAN+U+rVV10 single point, 5 runs (6 atoms, spin-polarised): from 11 s (168 k-points) to 14 s (42 k-points, cell with vacuum) on 4 vCPUs (AMD EPYC), summing to 62 s.", "r²SCAN+U+rVV10 relaxation in a fixed cell, 3 runs (6 atoms, 42 k-points, spin-polarised, cell with vacuum): from 13 s (3 steps) to 18 s (4 steps) on 4 vCPUs (AMD EPYC), summing to 48 s.", "r²SCAN+U+rVV10 single point with band energies (6 atoms, 42 k-points, bands at 77 k-points, spin-polarised, cell with vacuum): 14 s on 16 vCPUs (AMD EPYC).", "r²SCAN+U+rVV10 single point with band energies (6 atoms, 42 k-points, bands at 21 k-points, spin-polarised, cell with vacuum): 17 s on 4 vCPUs (AMD EPYC).", "HSE06 single point with band energies, 3 runs (6 atoms, spin-polarised): from 17 s (64 k-points, bands at 2 k-points) to 30 s (42 k-points, bands at 3 k-points) on 16 vCPUs (AMD EPYC), summing to 66 s.", "Together these used 30 vCPU-minutes."]}}